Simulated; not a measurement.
{"formula": "TlHgSbTe3", "space_group": "Cmc2_1", "property": "Bader charges", "method": {"name": "r²SCAN+rVV10, with Bader's analysis of the density", "program": "our DFT code", "known_error": "In our tests on over 100 crystals, our DFT code's and VASP's mean charges of an element differed by 0.01 e in the median, and by about 0.3 e at most, in perchlorates, where our DFT code's match a calculation with all the electrons."}, "notes": ["Sites are numbered by element in the order of the structure's list, and are given only where an element's atoms differ by 0.05 e or more.", "A Bader charge is not an oxidation state: in a salt it's usually smaller, and in an alloy it also counts how the atoms share the space.", "Our own script averages the atoms' charges, and gives any maximum of the density on a bond between two like atoms of a non-metal or metalloid to those atoms.", "The values leave out spin–orbit coupling.", "The remaining notes are on the crystal's structure and ground state.", "The ground state's two gaps alone don't show whether spin–orbit coupling has inverted the bands.", "Without spin–orbit coupling, a narrow gap in r²SCAN+rVV10 of a compound of Sb, Te, Hg or Tl can be too wide as well as too narrow.", "With spin–orbit coupling a gap in r²SCAN+rVV10 is usually too narrow, unless the bands are inverted, so it needn't be nearer the real one than the gap without."], "structure": {"cell": {"a": 4.493, "b": 14.68, "c": 11.668}, "sites": [["Tl", "4a", 0, 0.2415, 0], ["Hg", "4a", 0, 0.4532, 0.4807], ["Sb", "4a", 0, 0.0119, 0.7261], ["Te", "4a", 0, 0.0786, 0.4895], ["Te", "4a", 0, 0.351, 0.2788], ["Te", "4a", 0, 0.3644, 0.694]], "relaxed_in": "r²SCAN+rVV10", "starting_structure": "a calculated one, made by putting other elements into a structure from the Materials Project or the Crystallography Open Database and relaxing it with the learned potential PET-OMat"}, "values": {"mean_charges_e": {"Tl": 0.5, "Hg": 0.08, "Sb": 0.65, "Te": -0.41}, "charges_of_unlike_sites_e": {"Te1": -0.38, "Te2": -0.4, "Te3": -0.45}, "mean_basin_volumes_Å3": {"Tl": 30.8, "Hg": 24.8, "Sb": 25.2, "Te": 37.2}}, "ground_state": {"method": "r²SCAN+rVV10", "program": "our DFT code", "energy_above_hull_meV_per_atom": 19, "magnetic_order": "none"}, "run_times": {"this_property": ["Our DFT code, r²SCAN+rVV10 single point with Bader charges (12 atoms, 120 k-points): 64 s on 4 vCPUs (Intel Xeon)."]}}